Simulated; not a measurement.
{"material": "amorphous Ta₇₆Ga₁₃Nb₁₁ oxide", "family": "optical oxide films and glasses", "design": {"base": "Ta", "second": "Ga", "second_percent": 13, "third": "Nb", "third_percent": 11, "fourth": null, "fourth_percent": 0}, "nominal_atomic_percent": {"Ga": 3.86, "Nb": 3.26, "O": 70.33, "Ta": 22.55}, "method": "One cell of this glass, which learned potentials quenched from the melt and DFT then relaxed. One cell's values scatter about the glass's. Springs kept the hot anions from pairing. So fast a quench leaves more disorder than a real glass has, and the composition may really crystallise or unmix. VASP then calculated the cells in r²SCAN+rVV10 at one k-point, without spin. A cell counts as relaxed if no force is over 0.15 eV/Å. A learned potential proposes how the ions follow a strain or a field, and directions in which it slides are pinned. That can leave one cell's modulus a fifth too high. The moduli are Voigt's averages, an upper bound. Neighbours are counted within 1.32 times the cation's usual distance to its three nearest anions, and their means are over the cations. The mean bond length averages each kind of bond's median. The formation energy is from the elements' crystals and molecules, whose runs had their own cutoff and k-meshes, with no correction. The electrons' responses are plain r²SCAN's. The spectrum is of independent electrons on a finer mesh, with the empty bands raised by HSE06's shift. Tauc's line is fitted where α is 30,000 to 200,000 per cm, and no gap is given where it ends well below the cells' lowest transitions. The index is at 633 nm, from ε∞ in a finite field, with that spectrum's dispersion.", "check_against_measurements": {"summary": "Against measurements on dense films and bulk glasses of oxides and oxynitrides, this method's mean error, and its root-mean-square error in a change, were: density 1% low and 5% (45 cases); Young's modulus 18% low and 21% (29 cases); index 1% high and 3% (34 cases); dielectric constant κ 3% low and 37% (76 cases); Tauc gap 13% low and 23% (31 cases, and 1 with no value). Over amorphous materials of all sorts, they were 1% high and 2% for 50 bond lengths, and 1% high and 13% for 53 coordination numbers. No formation energy or thermal conductivity was compared.", "properties": {"density": {"bar": "met", "least_change_taken_as_resolved": "12%"}, "Young's modulus": {"bar": "missed, with an error in a change of 21% (23% among films), against a bar of 11% and 64% for predicting no change", "least_change_taken_as_resolved": "26%"}, "refractive index": {"bar": "missed, with an error in a change of 4.1% among films, against a bar of 3.5% and 19% for predicting no change", "least_change_taken_as_resolved": "7%"}, "dielectric constant κ": {"bar": "missed, with an error in a change of 37% (45% among films), against a bar of 15% and 90% for predicting no change", "least_change_taken_as_resolved": "57%"}, "Tauc gap": {"bar": "missed, with an error in a change of 23%, against a bar of 9% and 39% for predicting no change", "least_change_taken_as_resolved": "26%"}, "mean bond length": {"bar": "missed, with an error in a change of 2.7% among films, against a bar of 2% and 22% for predicting no change", "least_change_taken_as_resolved": "4%"}, "mean coordination number": {"bar": "missed, with an error in a change of 13% (15% among films), against a bar of 10% and 69% for predicting no change", "least_change_taken_as_resolved": "17%"}}}, "atoms_in_the_cell": {"Ga": 4, "Nb": 4, "O": 71, "Ta": 22}, "density_g_per_cm3": 6.96, "youngs_modulus_gpa": 95.493, "mean_coordination": 5.533, "mean_bond_length_angstrom": 1.955, "formation_energy_ev_per_atom": -2.899, "static_dielectric_constant": 18.863, "refractive_index": 2.103, "tauc_gap_ev": 4.638, "bulk_modulus_gpa": 60.106, "shear_modulus_gpa": 38.654, "electronic_dielectric_constant": 4.237, "hse06_gap_between_levels_at_gamma_ev": 4.627, "failures": [], "structure_from_the_learned_potential": {"cubic_cell_side_angstrom": 11.218, "positions_angstrom": {"Ga": [[5.178, 4.576, 0.011], [10.751, 7.766, 5.337], [6.647, 6.771, 4.805], [8.576, 10.732, 1.983]], "Nb": [[9.094, 10.338, 8.708], [9.479, 5.854, 7.857], [10.114, 2.915, 6.82], [5.787, 3.874, 6.823]], "O": [[5.759, 2.65, 5.42], [3.991, 0.381, 4.944], [5.69, 8.401, 9.104], [7.437, 0.003, 8.556], [4.727, 3.898, 3.35], [5.695, 6.897, 3.116], [2.374, 0.92, 10.344], [3.464, 8.703, 4.882], [9.356, 4.651, 6.348], [10.983, 6.588, 3.88], [0.212, 1.563, 3.749], [8.477, 2.56, 10.267], [4.027, 4.127, 7.326], [10.975, 10.691, 8.337], [1.656, 3.921, 8.894], [3.105, 8.098, 10.19], [6.161, 1.577, 10.304], [0.962, 7.955, 0.949], [7.307, 3.678, 7.942], [5.52, 1.993, 8.048], [2.489, 10.525, 1.843], [10.859, 3.881, 3.265], [5.602, 1.358, 2.912], [6.657, 8.557, 5.282], [8.571, 8.726, 9.423], [4.141, 8.49, 1.333], [9.728, 6.599, 1.701], [1.068, 9.036, 3.371], [8.863, 0.204, 3.765], [0.56, 1.407, 0.993], [7.859, 6.312, 8.567], [4.237, 1.349, 0.594], [9.462, 0.074, 10.4], [3.729, 6.095, 4.854], [4.889, 9.761, 3.236], [8.26, 6.249, 4.15], [7.108, 0.054, 1.072], [4.209, 3.423, 10.181], [0.677, 1.934, 7.19], [6.273, 3.468, 1.014], [2.935, 1.778, 8.054], [4.027, 5.676, 1.075], [10.665, 3.754, 0.047], [0.102, 1.727, 9.685], [0.607, 3.68, 5.667], [6.088, 5.908, 10.423], [2.865, 2.873, 5.237], [9.792, 7.294, 6.786], [6.889, 8.157, 0.503], [9.215, 2.319, 5.244], [4.714, 9.934, 7.098], [2.741, 1.994, 2.816], [8.926, 10.064, 6.619], [1.705, 5.668, 10.975], [10.357, 4.055, 8.454], [9.724, 8.815, 4.215], [4.531, 10.87, 9.641], [6.186, 5.486, 5.992], [9.28, 1.405, 1.64], [2.681, 7.148, 2.62], [1.135, 8.09, 6.058], [7.475, 9.337, 2.916], [1.909, 5.467, 6.79], [3.593, 7.668, 7.601], [2.132, 4.58, 3.041], [2.28, 10.238, 8.389], [8.536, 3.738, 2.927], [10.675, 6.29, 9.372], [9.122, 1.686, 7.8], [9.944, 9.576, 1.59], [6.658, 11.057, 5.253]], "Ta": [[6.976, 7.463, 9.901], [9.534, 5.427, 3.14], [8.23, 9.945, 4.932], [2.159, 3.545, 7.101], [3.783, 5.45, 3.086], [3.887, 9.343, 8.787], [1.235, 0.659, 8.617], [1.323, 3.086, 3.968], [6.061, 1.614, 1.059], [0.344, 4.736, 9.984], [5.071, 10.062, 5.318], [7.382, 1.914, 8.812], [2.325, 0.982, 1.144], [4.447, 2.072, 4.169], [2.672, 7.083, 6.17], [2.645, 7.138, 0.467], [5.981, 8.496, 2.111], [2.969, 9.0, 3.013], [10.039, 1.787, 11.062], [4.235, 1.635, 9.57], [10.869, 8.194, 2.342], [9.605, 2.195, 3.416]]}}, "structure_relaxed_by_dft": {"cubic_cell_side_angstrom": 11.123, "positions_angstrom": {"Ga": [[5.181, 4.493, 0.047], [10.784, 7.836, 5.309], [6.476, 6.796, 4.671], [8.413, 10.579, 1.935]], "Nb": [[8.995, 10.205, 8.559], [9.356, 5.792, 7.654], [10.026, 2.864, 6.723], [5.821, 3.886, 6.774]], "O": [[5.692, 2.662, 5.399], [3.916, 0.43, 4.899], [5.672, 8.348, 9.109], [7.313, 11.052, 8.358], [4.745, 3.877, 3.247], [5.558, 6.982, 3.013], [2.34, 0.953, 10.297], [3.481, 8.635, 4.868], [9.393, 4.653, 6.091], [10.932, 6.579, 3.896], [0.159, 1.553, 3.718], [8.423, 2.708, 10.092], [4.042, 4.108, 7.309], [10.884, 10.538, 8.379], [1.606, 3.861, 8.845], [3.052, 8.006, 10.063], [6.225, 1.427, 10.256], [0.989, 7.968, 0.97], [7.482, 3.522, 7.656], [5.539, 2.064, 8.058], [2.414, 10.468, 1.824], [10.743, 3.854, 3.232], [5.731, 1.355, 2.973], [6.545, 8.532, 5.333], [8.532, 8.589, 9.325], [4.092, 8.505, 1.266], [9.672, 6.579, 1.73], [1.089, 8.962, 3.438], [8.75, 0.19, 3.682], [0.415, 1.38, 1.056], [7.682, 6.257, 8.262], [4.241, 1.294, 0.689], [9.17, 0.156, 10.273], [3.769, 6.048, 4.84], [4.831, 9.77, 3.217], [8.145, 6.327, 4.115], [6.705, 10.642, 1.169], [4.149, 3.339, 10.179], [0.688, 1.863, 7.115], [6.222, 3.32, 1.025], [2.96, 1.745, 8.01], [4.011, 5.644, 1.023], [10.519, 3.742, 0.087], [0.05, 1.685, 9.635], [0.604, 3.635, 5.66], [6.109, 5.728, 10.244], [2.871, 2.897, 5.193], [9.767, 7.269, 6.703], [6.936, 7.913, 0.501], [9.038, 2.269, 5.174], [4.669, 9.933, 7.078], [2.713, 2.015, 2.789], [8.907, 9.897, 6.562], [1.605, 5.635, 10.898], [10.229, 3.987, 8.297], [9.726, 8.824, 4.168], [4.488, 10.744, 9.692], [6.165, 5.455, 5.885], [8.747, 1.422, 1.549], [2.683, 7.105, 2.589], [1.21, 8.105, 6.151], [7.464, 9.102, 3.027], [1.917, 5.422, 6.75], [3.704, 7.565, 7.562], [2.147, 4.585, 3.038], [2.268, 10.144, 8.337], [8.419, 3.759, 2.946], [10.452, 6.216, 9.259], [9.144, 1.514, 7.713], [9.854, 9.533, 1.537], [6.641, 11.023, 5.245]], "Ta": [[6.977, 7.324, 9.764], [9.442, 5.429, 3.208], [8.127, 9.83, 4.88], [2.204, 3.508, 7.067], [3.829, 5.468, 3.049], [3.889, 9.256, 8.733], [1.222, 0.643, 8.563], [1.299, 3.093, 3.931], [6.069, 1.464, 1.088], [0.272, 4.707, 9.894], [5.026, 10.035, 5.285], [7.411, 1.829, 8.71], [2.233, 1.013, 1.144], [4.432, 2.095, 4.101], [2.716, 7.037, 6.156], [2.616, 7.081, 0.459], [5.963, 8.656, 1.923], [2.959, 8.959, 2.995], [9.864, 1.802, 10.971], [4.26, 1.586, 9.53], [10.764, 8.156, 2.348], [9.444, 2.161, 3.37]]}}, "run_times": ["melt and quench on the learned potential PET-MAD-S 1.6 (with VASP's single points, to correct its pressure), 6 runs (101 to 102 atoms): 7,483 to 10,038 s each on 4 vCPUs (AMD EPYC).", "r²SCAN+rVV10 relaxation in VASP, 6 runs (101 to 102 atoms): 703 to 3,863 s each on 16 vCPUs (AMD EPYC, Intel Xeon).", "r²SCAN response to a field in VASP, 4 runs (101 atoms): 1,977 to 4,253 s each on 16 vCPUs (AMD EPYC, Intel Xeon).", "r²SCAN+rVV10 force constants in VASP, 4 runs (101 atoms): 885 to 1,668 s each on 16 vCPUs (AMD EPYC, Intel Xeon).", "r²SCAN+rVV10 elastic constants in VASP, 6 runs (101 to 102 atoms): 2,184 to 3,249 s each on 16 vCPUs (AMD EPYC, Intel Xeon).", "HSE06 levels in VASP, 4 runs (101 atoms): 422 to 456 s each on 16 vCPUs (AMD EPYC, Intel Xeon).", "r²SCAN optical spectrum in VASP, 4 runs (101 atoms): 630 to 1,025 s each on 16 vCPUs (AMD EPYC, Intel Xeon)."]}